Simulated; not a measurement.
{"formula": "Ca2(C2O4)Cl2·2H2O", "space_group": "C2/m", "property": "surface energy and band edges", "of": {"face": "(1 1 0)", "termination": "Ca, with OH at 0.26 Å beneath it as cut"}, "method": {"name": "r²SCAN on a slab, with HSE06 for the band edges that are marked so", "program": "dft", "known_error": "In our tests on ten faces, ionisation energies were on average 0.4 eV off in HSE06 and 0.8 in r²SCAN, and up to 1.1 and 1.7 too low (MgO), and seven faces' affinities 0.3 and 0.4 eV off on average, and up to 0.9 and 1.2; the surface energy is untested."}, "notes": ["The cut breaks 11.1 Ca–O (2.49 to 2.51 Å) and 5.5 Ca–Cl (2.81 Å) bonds per nm², for the two new faces together.", "The slab is bare and stoichiometric. A learned potential (PET-OMat) chose its cut and starting positions, from which r²SCAN relaxed it, with its middle held. A reconstruction may have been missed.", "The remaining notes are on the crystal's structure and ground state.", "The gap in r²SCAN is typically 20 to 30% too narrow, by our tests."], "caution": "Some of these results are doubtful; see the notes after them.", "structure": {"cell": {"a": 9.779, "b": 7.346, "c": 6.931, "beta": 130.84}, "sites": [["Ca", "4i", 0.1364, 0, 0.8866], ["H", "8j", 0.0903, 0.2722, 0.5282], ["C", "4g", 0, 0.3942, 0], ["O", "4h", 0, 0.1895, 0.5], ["O", "8j", 0.1108, 0.3178, 0.9916], ["Cl", "4i", 0.2362, 0, 0.3784]], "relaxed_in": "r²SCAN", "starting_structure": "a measured one from the Crystallography Open Database", "slab": {"atoms": 48, "thickness_A": 15.6, "surface_cell": {"a": 6.12, "b": 6.41, "gamma": 67.1}}}, "values": {"surface_energy_J_per_m2": 0.45, "ionisation_energy_eV": 6.59, "electron_affinity_eV": 2.52, "ionisation_energy_hse06_eV": 7.3, "electron_affinity_hse06_eV": 2.05, "gap_at_face_eV": 4.07, "tensile_surface_stress_averaged_over_directions_N_per_m": 0.4, "outer_atoms_move_out_from_slab_middle_A": {"Ca": -0.29}}, "ground_state": {"method": "r²SCAN", "program": "dft", "energy_above_hull_meV_per_atom": 2, "magnetic_order": "none"}, "notes_on_the_results": {"notes": ["Relaxing moves H atoms by up to 1.7 Å, so the values are of a face that has rearranged, and may no longer end as it was cut."]}, "run_times": {"this_property": ["The learned potential PET-OMat, first guess at the structure, which DFT may not use (16 atoms): 11 s on 4 vCPUs (Intel Xeon).", "The learned potential PET-OMat, screening and relaxations of candidate slabs, 3 runs (at most 128 atoms): from 2.7 min (1 face) to 14 min (14 faces) on 16 vCPUs, summing to 20 min.", "r²SCAN relaxation in a fixed cell, 6 runs (cell with vacuum): from 19 s (32 atoms, 9 k-points, 6 steps) to 93 s (64 atoms, 6 k-points, 13 steps) on 16 vCPUs (Intel Xeon), summing to 4.3 min.", "r²SCAN single point, 7 runs (cell with vacuum): from 14 s (32 atoms, 16 k-points) to 77 s (96 atoms, 12 k-points) on 16 vCPUs (Intel Xeon), summing to 3.8 min.", "r²SCAN single point, 6 runs: from 13 s (16 atoms, 80 k-points) to 51 s (32 atoms, 16 k-points, cell with vacuum) on 4 vCPUs (Intel Xeon), summing to 2.4 min.", "r²SCAN single point with band energies, 3 runs (cell with vacuum): from 47 s (48 atoms, 16 k-points, bands at 20 k-points) to 1.9 min (96 atoms, 12 k-points, bands at 17 k-points) on 16 vCPUs (Intel Xeon), summing to 3.6 min.", "r²SCAN single point with band energies, 2 runs (16 atoms, bands at 1 k-point): 8 s (3×3×3 k-mesh) and 10 s (45 k-points) on 4 vCPUs (Intel Xeon).", "HSE06 single point with band energies (16 atoms, 3×3×3 k-mesh, bands at 5 k-points): 16 s on 16 vCPUs (Intel Xeon).", "HSE06 single point, 3 runs (4 k-points, cell with vacuum): from 18 s (32 atoms) to 62 s (64 atoms) on 16 vCPUs (Intel Xeon), summing to 1.8 min.", "Together these used 9.1 vCPU-hours.", "These runs were for 3 cuts of its faces together."]}}